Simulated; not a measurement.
{"formula": "Pd6Cu5Al", "space_group": "Cmmm", "property": "Bader charges", "method": {"name": "r²SCAN, with Bader's analysis of the density", "program": "our DFT code", "known_error": "In our tests on over 100 crystals, our DFT code's and VASP's mean charges of an element differed by 0.01 e in the median, and by about 0.3 e at most, in perchlorates, where our DFT code's match a calculation with all the electrons."}, "notes": ["Sites are numbered by element in the order of the structure's list, and are given only where an element's atoms differ by 0.05 e or more.", "A Bader charge is not an oxidation state: in a salt it's usually smaller, and in an alloy it also counts how the atoms share the space.", "Our own script averages the atoms' charges, and gives any maximum of the density on a bond between two like atoms of a non-metal or metalloid to those atoms.", "Electrons between the atoms, as in an electride, count as an atom's unless the density has a maximum there."], "values": {"mean_charges_e": {"Pd": -0.52, "Cu": 0.23, "Al": 1.96}, "charges_of_unlike_sites_e": {"Pd1": -0.62, "Pd2": -0.46}, "mean_basin_volumes_Å3": {"Pd": 16.5, "Cu": 11.0, "Al": 5.8}}, "structure": {"cell": {"a": 4.218, "b": 12.655, "c": 5.978}, "sites": [["Pd", "4k", 0, 0, 0.2549], ["Pd", "8n", 0, 0.3355, 0.2509], ["Cu", "2b", 0.5, 0, 0], ["Cu", "4i", 0, 0.1667, 0], ["Cu", "4j", 0, 0.1701, 0.5], ["Al", "2c", 0.5, 0, 0.5]], "relaxed_in": "r²SCAN", "starting_structure": "a calculated one from the Open Quantum Materials Database"}, "ground_state": {"method": "r²SCAN", "program": "our DFT code", "energy_above_hull_meV_per_atom": 0, "magnetic_order": "none"}, "run_times": {"this_property": ["Our DFT code, r²SCAN single point with Bader charges (12 atoms, 540 k-points): 59 s on 4 vCPUs (AMD EPYC)."]}}